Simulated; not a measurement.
{"formula": "Tl3LaTm2Te6", "space_group": "C2/m", "property": "band gap", "method": {"name": "HSE06, without phonons or spin–orbit coupling, but for the values that name the coupling", "program": "our DFT code", "known_error": "In our tests on six semiconductors with 4f electrons in the core, HSE06's gap was narrower than the measured one, mostly an edge of absorption, by 0.35 eV on average and by up to 0.6."}, "notes": ["HSE06's band edges were sought on its k-mesh, at points where the ground state's bands lie at or near their edges, and where its own levels pointed to a narrower gap. So a place that symmetry doesn't fix is usually taken from those bands, and is only rough.", "Real 4f levels can lie within the gap, and absorb light below it.", "Coordinates of k are in the reciprocal axes of the conventional cell.", "The remaining notes are on the crystal's structure and ground state.", "Tm is calculated as trivalent, with its 4f electrons held in the core, so their moment and levels are left out. Its PAW file is pslibrary's, regenerated with an added f projector that was set by agreement with VASP.", "Tm's empty 4f level may really lie below the conduction band, and narrow the gap.", "The ground state's values with spin–orbit coupling are our DFT code's without it, plus the changes that VASP finds in r²SCAN, since our DFT code can't add it with our PAW files that hold 4f electrons in the core."], "caution": "The crystal's structure or ground state is in some doubt; see the notes after the results.", "values": {"band_gap_eV": 1.09, "gap_type": "indirect", "valence_top_at": "zone-boundary point k = (0, 0, 0.5)", "conduction_bottom_at": "near k = (0.57, 0.31, −0.44)", "least_direct_gap_eV": 1.64, "least_direct_gap_at": "zone-boundary point k = (0, 0, 0.5)", "band_gap_with_spin_orbit_eV": 0.98, "least_direct_gap_with_spin_orbit_eV": 1.43}, "structure": {"cell": {"a": 7.711, "b": 13.342, "c": 8.468, "beta": 107.65}, "sites": [["Tl", "2a", 0, 0, 0], ["Tl", "4g", 0, 0.3387, 0], ["La", "2d", 0, 0.5, 0.5], ["Tm", "4h", 0, 0.1674, 0.5], ["Te", "4i", 0.2221, 0, 0.713], ["Te", "8j", 0.2471, 0.3257, 0.7179]], "relaxed_in": "r²SCAN+rVV10", "starting_structure": "a calculated one from the Alexandria database"}, "ground_state": {"method": "r²SCAN+rVV10", "program": "our DFT code", "energy_above_hull_meV_per_atom": 5, "band_gap_eV": 0.92, "band_gap_with_spin_orbit_eV": 0.81, "magnetic_order_without_4f_moments": "none"}, "notes_on_the_results": {"notes": ["The gap with spin–orbit coupling is HSE06's, less the 0.11 eV that the coupling takes from the gap in VASP's r²SCAN on this structure. That is only an estimate, and may be too wide, since VASP's band edges weren't searched for. The least direct gap with it is estimated in the same way. The coupling can't be added in our DFT code, since our PAW files with 4f electrons in the core are only scalar-relativistic.", "The remaining notes are on the crystal's structure and ground state.", "The ground state's band edges weren't searched for again with spin–orbit coupling, so its gap with that may be too wide."]}, "run_times": {"this_property": ["Our DFT code, HSE06 single point with band energies (12 atoms, 36 k-points, bands at 8 k-points): 3.9 min on 32 vCPUs (Intel Xeon)."]}}